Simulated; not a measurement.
{"formula": "RbYO2", "space_group": "R-3m", "property": "refractive index and optical absorption", "method": {"name": "r²SCAN by independent particles, moved to HSE06's gap, without excitons, local fields, phonons or spin–orbit coupling", "program": "dft", "known_error": "In our tests on 54 crystals with direct gaps over 1.2 eV, it missed the refractive index measured below the gap by 3% on average, while Abbe numbers were about a quarter too high, and absorption near the edge was often only half the measured."}, "notes": ["Coordinates of k are in the reciprocal axes of the conventional cell.", "The remaining notes are on the crystal's structure and ground state.", "The gap in r²SCAN is typically 20 to 30% too narrow, by our tests."], "structure": {"cell": {"a": 3.482, "c": 19.517}, "sites": [["Rb", "3a", 0, 0, 0], ["Y", "3b", 0, 0, 0.5], ["O", "6c", 0, 0, 0.2253]], "relaxed_in": "r²SCAN", "starting_structure": "a calculated one from the Materials Project"}, "values": {"refractive_index_at_long_wavelengths": 1.82, "electronic_permittivity": 3.31, "refractive_index_at_589_nm": 1.85, "refractive_index_at_589_nm_by_polarisation": {"across c": 1.87, "along c": 1.81}, "birefringence_at_long_wavelengths": 0.057, "birefringence_at_589_nm": 0.06, "abbe_number": 42, "onset_of_direct_absorption_at_1_per_μm_eV": 5.35, "onset_above_band_gap_eV": 0.19, "onset_of_direct_absorption_at_10_per_μm_eV": 5.69, "direct_absorption_at_589_nm_per_μm": 0, "efficiency_of_an_ideal_solar_cell_0.5_μm_thick_by_direct_absorption_percent": 0.0}, "ground_state": {"method": "r²SCAN", "program": "dft", "energy_above_hull_meV_per_atom": 0, "magnetic_order": "none"}, "notes_on_the_results": {"notes": ["Every transition is moved up by 1.02 eV, which makes the least direct gap 5.34 eV, as in HSE06. The band gap in HSE06 is 5.16 eV, and without phonons nothing is absorbed between the two.", "The transition across r²SCAN's least direct gap, at the zone-boundary point k = (0, 0.5, 1), is weak: its Kane energy 2|p|²/m is 0.88 eV, as a mean over polarisations (0.48 across c and 1.7 along c). The first transition at that point whose mean Kane energy is 1 eV or more lies 2.73 eV higher.", "The polarisations' onsets lie close together: their spread, from where one reaches 1 per μm to where all do, is 0.04 eV.", "Up to 12 eV, the mean ε₂, smoothed, has peaks of 3.0 at 7.9 eV and 5.2 at 9.7 eV.", "The onsets share the error of HSE06's gap. In our tests on crystals other than halides to which it gave 4 to 6 eV, HSE06 missed 14 measured band gaps by 0.4 eV on average, nearly always too narrow, and 28 edges of absorption by as much, either way."]}, "run_times": {"this_property": ["HSE06 single point with band energies (4 atoms, 81 k-points, bands at 4 k-points): 6 s on 16 vCPUs (AMD EPYC).", "r²SCAN single point with independent-particle optics, 2 runs (4 atoms, 256 k-points): 4 s (1 k-point for the optics, 14 empty bands) and 32 s (20 empty bands) on 4 vCPUs (AMD EPYC).", "Together these used 4.0 vCPU-minutes."]}}